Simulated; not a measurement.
{"formula": "La2FeZnN", "space_group": "P4/mmm", "property": "optical response and colour of a metal", "method": {"name": "r²SCAN", "program": "dft", "known_error": "In our tests on 21 metals, its reflectance near 633 nm missed the measured one by 4 percentage points in the median, but by 19 to 28 in copper, TiN and AuAl₂, and in an earlier test by 38 in VN."}, "notes": ["The spectrum is that of independent particles, without local fields or spin–orbit coupling. The free electrons' damping isn't calculated, but taken as 0.1 eV. The transitions between bands are smeared by 0.1 eV, and their lifetimes, which would smooth peaks and dips, are left out.", "A reflectance is a flat surface's at normal incidence, and the colour is that of its mirror reflection in daylight. They and ε are means over polarisations. The film is free-standing and has that mean ε, and the sunlight is AM1.5G. The sphere is far smaller than the wavelength, and a value for a range is a mean over photon energy. The dip is the lowest clear local minimum from 390 to 750 nm, and its place is only rough.", "These are the figures of the magnetic order that is given, and can change much with that order. The plasma energy and colour can be far off if the moments are false. r²SCAN misplaces the f levels of La, so the transitions from or to them are unreliable.", "The lowest plasmon is taken as the first energy at which ε₁ rises through zero with an ε₂ under 2, or under 5 if that zero is sharp. The strongest peak of energy loss can lie far higher. Over 8 eV ε₁ often grazes zero, so the plasmon can be many eV wide, and another zero could have counted. Its energy hasn't been tested against measurement.", "The remaining notes are on the crystal's structure and ground state.", "r²SCAN can give a metal moments that are too large, or that the real one lacks, and can choose the wrong order.", "r²SCAN puts the magnetic metals Cr, Fe and Co too low in energy beside many of their compounds, so this crystal's energy above the hull may be too high."], "values": {"unscreened_plasma_energy_of_free_electrons_eV": 2.9, "least_unscreened_plasma_energy_over_polarisations_eV": 2.84, "polarisation_of_plasmon_and_onset": "none, as they are those of the mean ε", "lowest_plasmon_eV": 12.19, "interband_onset_eV": null, "reflectance_percent": {"450 nm": 54, "550 nm": 51, "633 nm": 54, "650 nm": 57}, "permittivity_at_633_nm": {"ε1": -3.8, "ε2": 13}, "dip_in_reflectance": {"wavelength_nm": 580, "reflectance_percent": 49}, "interband_ε2": {"0.5 eV": 66, "0.75 eV": 55, "1 eV": 36, "1.25 eV": 22, "1.5 eV": 23, "2 eV": 13, "3 eV": 8.3, "5 eV": 4.9}, "plasmonic_quality_−ε1/ε2_at_633_nm": 0.29, "colour_CIELAB": {"L*": 77, "a*": 0, "b*": -2, "C*": 2}, "sunlight_absorbed_by_an_opaque_piece_percent": 41, "daylight_through_a_10_nm_film_percent": 30, "width_of_hyperbolic_range_eV": 0.0, "absorption_of_a_small_sphere_in_water_um2_per_um3": {"400 to 700 nm": 23, "700 to 1350 nm": 6.0}, "mean_interband_ε2_from_800_to_2500_nm": 38}, "structure": {"cell": {"a": 5.317, "c": 3.681}, "sites": [["La", "2e", 0, 0.5, 0.5], ["Fe", "1a", 0, 0, 0], ["Zn", "1c", 0.5, 0.5, 0], ["N", "1b", 0, 0, 0.5]], "relaxed_in": "r²SCAN", "starting_structure": "a calculated one from the Alexandria database"}, "ground_state": {"method": "r²SCAN", "program": "dft", "energy_above_hull_meV_per_atom": 79, "magnetic_order": "antiferromagnetic"}, "notes_on_the_results": {"notes": ["The free electrons' plasma energy is 2.90 eV (2.9 across c and 2.8 along c). The mean ε₁ first rises through zero at 4.08 eV, but with an ε₂ of 6.4 that is too damped to count as a plasmon. The lowest zero that is sharp, or has little loss, is the plasmon at 12.19 eV.", "The mean ε₂ of the transitions between bands is already over 1 at 0.3 eV, the lowest energy that is looked at, so no onset is given. A clear window, in which it stays under 1 just above the plasmon, is looked for only where the plasmon lies under 5 eV.", "At 633 nm, depending on the polarisation, it reflects 55% across c and 52% along c, a contrast of 3 points.", "The absorption of a small sphere of it in water has no strong, clear peak between 0.5 and 5 eV, but rises to 89 μm² per μm³ by 5 eV. The sphere's plasmon needs ε₁ near −3.5 and a small ε₂.", "From 5.62 eV to 7.39 eV, ε₁ is negative for one polarisation and positive for another, and that is the widest of several such stretches. But to count as hyperbolic it has to be larger in size than ε₂ in both, and no such range is 0.05 eV wide. Within that stretch it comes nearest at 7.16 eV, where ε is 0.57 + 3.8i across c and −1.6 + 2.8i along c."]}, "run_times": {"this_property": ["r²SCAN single point with independent-particle optics (10 atoms, 490 k-points, 245-point k-mesh for the optics, 174 bands, k·p interpolation between the k-points, spin-polarised): 76 s on 16 vCPUs (AMD EPYC)."]}}